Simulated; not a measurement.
{"material": "amorphous Ga₅Se₈₁S₁₄", "family": "selector and phase-change alloys", "design": {"base": "Se", "second": "Ga", "second_percent": 5, "third": "S", "third_percent": 14, "fourth": null, "fourth_percent": 0}, "nominal_atomic_percent": {"Ga": 5.0, "S": 14.0, "Se": 81.0}, "method": "One cell of this glass, which learned potentials quenched from the melt and DFT then relaxed. One cell's values scatter about the glass's. The melts were cooled under a load, which was chosen to bring six trial glasses near their measured densities. So fast a quench leaves more disorder than a real glass has, and the composition may really crystallise or unmix. VASP then calculated the cells in r²SCAN+rVV10 at one k-point, without spin. A cell counts as relaxed if no force is over 0.15 eV/Å. A learned potential proposes how the ions follow a strain or a field, and directions in which it slides are pinned. That can leave one cell's modulus a fifth too high. The moduli are Voigt's averages, an upper bound. Neighbours are counted within 0.4 Å of the sum of their covalent radii but not across four-membered rings, and their means are over the atoms. The mean bond length averages each kind of bond's median. The formation energy is from the elements' crystals and molecules, whose runs had their own cutoff and k-meshes, with no correction. The electrons' responses are plain r²SCAN's. The spectrum is of independent electrons on a finer mesh, with the empty bands raised by HSE06's shift. Tauc's line is fitted where α is 100,000 to 400,000 per cm. The index is at 1550 nm, from that spectrum alone. The index leaves out the defects' absorption, below the Tauc gap or under 0.25 eV in r²SCAN. A nearly gapless cell's index can be a fifth from the others'.", "check_against_measurements": {"summary": "Against measurements on chalcogenide films and glasses, this method's mean error, and its root-mean-square error in a change, were: density 3% low and 4% (32 cases, and 1 with no value); Young's modulus 14% low and 20% (32 cases); index 7% high and 11% (18 cases); dielectric constant κ 4% high and 24% (8 cases, and 2 with no value); Tauc gap 22% low and 29% (27 cases). Over amorphous materials of all sorts, they were 1% high and 2% for 50 bond lengths, and 1% high and 13% for 53 coordination numbers. Between like materials the Tauc gap did no better than predicting no change. There were too few cases to judge dielectric constant κ. No formation energy or thermal conductivity was compared.", "properties": {"density": {"bar": "met", "least_change_taken_as_resolved": "10%"}, "Young's modulus": {"bar": "missed, with an error in a change of 20%, against a bar of 13% and 44% for predicting no change", "least_change_taken_as_resolved": "22%"}, "refractive index": {"bar": "missed, with an error in a change of 11%, against a bar of 3.5% and 22% for predicting no change", "least_change_taken_as_resolved": "13%"}, "mean bond length": {"bar": "missed, with an error in a change of 2.7% among films, against a bar of 2% and 22% for predicting no change", "least_change_taken_as_resolved": "4%"}, "mean coordination number": {"bar": "missed, with an error in a change of 13% (15% among films), against a bar of 10% and 69% for predicting no change", "least_change_taken_as_resolved": "17%"}}, "failed": {"Tauc gap, between like materials": "an error in a change of 29%, against a bar of 9% and 24% for predicting no change"}}, "atoms_in_the_cell": {"Ga": 6, "S": 14, "Se": 82}, "density_g_per_cm3": 3.909, "mean_coordination": 2.157, "mean_bond_length_angstrom": 2.336, "formation_energy_ev_per_atom": 0.003, "refractive_index": 2.534, "tauc_gap_ev": 1.722, "hse06_gap_between_levels_at_gamma_ev": 0.518, "failures": ["It gave no response to a field. Its gap in r²SCAN is under 0.25 eV, which is too narrow for a finite field.", "It gave no elastic constants. The learned potential, which proposes the ions' moves, kept sliding into other minima."], "structure_from_the_learned_potential": {"cubic_cell_side_angstrom": 14.489, "positions_angstrom": {"Ga": [[0.432, 1.987, 0.197], [1.072, 3.899, 3.354], [0.07, 13.538, 12.69], [14.488, 0.678, 4.477], [3.292, 1.692, 2.602], [1.352, 13.073, 1.885]], "S": [[9.914, 3.035, 2.492], [2.543, 7.736, 9.521], [14.387, 14.227, 0.407], [1.66, 2.074, 12.751], [2.05, 3.217, 1.342], [1.032, 9.825, 2.765], [4.646, 12.193, 13.373], [13.323, 3.786, 3.42], [0.757, 12.85, 9.154], [0.529, 0.914, 11.477], [12.659, 12.333, 12.252], [12.841, 10.277, 0.781], [10.475, 6.118, 14.158], [9.053, 12.484, 3.731]], "Se": [[0.228, 12.879, 3.975], [11.31, 13.52, 7.102], [7.87, 13.965, 2.604], [6.941, 3.169, 11.592], [5.524, 5.093, 8.121], [11.562, 8.835, 9.886], [10.854, 13.388, 12.932], [4.025, 3.697, 9.266], [1.367, 11.516, 12.384], [3.497, 11.203, 4.737], [6.641, 4.05, 0.605], [3.556, 13.944, 2.005], [5.004, 3.726, 5.015], [3.821, 14.267, 13.489], [0.349, 5.839, 12.681], [8.128, 7.246, 10.249], [13.823, 8.656, 1.968], [5.849, 11.749, 0.628], [6.276, 11.303, 6.97], [12.648, 6.924, 9.012], [4.682, 2.689, 12.202], [8.361, 1.717, 5.457], [12.809, 3.082, 7.033], [10.316, 0.922, 7.965], [7.59, 7.792, 7.968], [2.443, 12.119, 10.393], [4.982, 0.111, 6.107], [3.206, 8.116, 12.991], [10.685, 2.418, 11.265], [7.623, 3.946, 8.331], [13.852, 11.156, 9.109], [7.858, 9.295, 1.547], [0.2, 9.839, 7.351], [7.535, 12.55, 11.534], [4.452, 8.255, 2.044], [10.316, 1.653, 4.211], [14.46, 4.746, 7.293], [2.707, 2.559, 7.716], [9.688, 10.425, 6.07], [3.773, 9.283, 8.551], [11.009, 5.299, 9.119], [13.189, 1.698, 2.728], [12.008, 8.881, 12.18], [7.825, 13.047, 0.449], [11.164, 12.627, 3.172], [4.487, 0.562, 11.286], [9.088, 6.118, 2.934], [6.826, 13.602, 7.096], [13.862, 1.004, 6.79], [8.134, 10.428, 12.346], [1.602, 6.081, 4.165], [2.923, 8.878, 5.011], [8.373, 8.231, 3.592], [9.899, 11.749, 7.969], [11.95, 4.348, 11.144], [7.101, 5.053, 12.883], [10.065, 8.082, 13.277], [0.844, 8.073, 12.764], [9.6, 13.568, 10.924], [13.97, 5.303, 0.381], [14.157, 6.274, 5.524], [5.803, 11.085, 4.693], [11.109, 6.438, 1.759], [3.705, 6.783, 11.108], [3.346, 0.319, 7.805], [5.9, 5.748, 4.329], [9.696, 2.06, 0.569], [4.249, 6.031, 2.606], [7.317, 1.896, 0.246], [4.496, 8.195, 6.589], [6.77, 8.792, 11.286], [11.798, 0.886, 9.891], [5.534, 2.406, 3.136], [11.436, 8.873, 6.133], [10.907, 10.81, 1.544], [1.908, 10.855, 1.02], [2.021, 2.036, 4.629], [6.234, 7.991, 0.508], [9.22, 6.826, 6.703], [13.278, 10.287, 5.559], [8.632, 4.123, 6.259], [12.961, 3.339, 14.17]]}}, "structure_relaxed_by_dft": {"cubic_cell_side_angstrom": 14.611, "positions_angstrom": {"Ga": [[0.272, 1.711, 0.694], [1.179, 3.868, 3.501], [14.534, 13.368, 13.025], [0.174, 0.608, 4.653], [3.336, 1.638, 2.676], [1.252, 13.015, 2.001]], "S": [[10.164, 3.1, 2.438], [2.211, 8.084, 9.516], [14.249, 14.03, 0.614], [1.604, 1.613, 13.293], [2.033, 3.134, 1.444], [1.068, 9.724, 2.914], [4.698, 12.558, 13.552], [13.53, 3.733, 3.51], [0.861, 12.883, 9.362], [0.588, 0.639, 11.87], [12.648, 12.267, 12.407], [12.998, 9.938, 0.831], [10.581, 5.98, 14.281], [9.338, 12.522, 3.63]], "Se": [[0.429, 12.903, 4.239], [11.484, 13.625, 7.441], [8.516, 14.047, 2.251], [6.696, 3.342, 11.436], [6.013, 5.461, 7.602], [11.677, 8.937, 10.072], [10.962, 13.549, 13.052], [4.293, 4.71, 8.947], [1.455, 11.533, 12.708], [3.834, 11.217, 4.616], [6.581, 3.885, 0.422], [3.42, 14.028, 1.928], [5.256, 3.674, 4.881], [4.019, 0.102, 13.728], [14.553, 5.959, 12.878], [8.563, 7.234, 10.257], [14.048, 8.438, 2.112], [5.935, 12.061, 0.62], [6.214, 11.65, 7.275], [12.725, 7.004, 9.215], [4.377, 2.806, 11.635], [8.452, 1.794, 5.254], [13.008, 3.086, 7.097], [10.457, 1.003, 8.024], [8.119, 8.068, 8.055], [2.495, 12.182, 10.682], [5.126, 0.418, 6.354], [2.9, 8.13, 13.013], [10.239, 2.577, 11.288], [7.819, 3.969, 8.213], [14.113, 11.174, 9.156], [7.735, 9.464, 1.492], [0.198, 9.986, 7.21], [7.618, 12.483, 11.554], [4.311, 8.16, 1.818], [10.458, 1.606, 4.096], [14.562, 4.829, 7.382], [3.001, 3.132, 7.77], [9.64, 10.737, 6.327], [3.565, 9.632, 8.756], [10.918, 5.515, 9.07], [13.431, 1.623, 2.868], [11.801, 8.955, 12.415], [8.13, 12.967, 0.215], [11.479, 12.375, 3.204], [4.357, 0.523, 11.346], [9.064, 6.231, 2.846], [6.919, 13.905, 7.33], [14.102, 0.999, 6.931], [7.865, 10.302, 12.378], [1.722, 6.058, 4.24], [3.306, 8.906, 5.119], [8.255, 8.349, 3.485], [9.974, 11.952, 8.287], [11.268, 4.653, 11.298], [6.913, 5.069, 12.946], [9.913, 7.836, 13.308], [0.525, 8.185, 12.92], [9.675, 13.619, 11.065], [14.077, 5.212, 0.509], [14.334, 6.269, 5.534], [6.111, 11.232, 4.948], [11.136, 6.491, 1.744], [3.28, 6.916, 11.036], [3.678, 0.944, 8.185], [5.942, 5.761, 4.089], [9.987, 2.285, 0.434], [4.302, 5.912, 2.348], [7.656, 1.879, 0.047], [4.646, 8.504, 6.956], [6.827, 8.644, 11.056], [11.696, 1.182, 10.096], [5.637, 2.237, 3.04], [11.376, 9.168, 6.484], [11.103, 10.536, 1.652], [1.878, 10.814, 1.168], [2.181, 1.997, 4.771], [6.141, 8.175, 0.334], [9.338, 7.028, 6.494], [13.22, 10.512, 5.609], [9.009, 3.928, 6.225], [13.288, 3.234, 14.218]]}}, "run_times": ["melt and quench on a learned NEP in LAMMPS, and an anneal on PET-MAD-S 1.6, 6 runs (97 to 102 atoms): 1,039 to 1,304 s each on 4 vCPUs (AMD EPYC).", "r²SCAN+rVV10 relaxation in VASP, 6 runs (97 to 102 atoms): 1,195 to 3,204 s each on 16 vCPUs (AMD EPYC, Intel Xeon).", "r²SCAN response to a field in VASP (97 atoms): 1,667 s on 16 vCPUs (Intel Xeon).", "r²SCAN+rVV10 force constants in VASP (97 atoms): 820 s on 16 vCPUs (Intel Xeon).", "r²SCAN+rVV10 elastic constants in VASP, 5 runs (97 to 102 atoms): 1,092 to 1,786 s each on 16 vCPUs (AMD EPYC).", "HSE06 levels in VASP, 4 runs (97 to 102 atoms): 158 to 357 s each on 16 vCPUs (AMD EPYC, Intel Xeon).", "r²SCAN optical spectrum in VASP, 4 runs (97 to 102 atoms): 649 to 1,224 s each on 16 vCPUs (AMD EPYC, Intel Xeon).", "r²SCAN response to a field in VASP, with no result, 3 runs: 119 to 162 s each on 16 vCPUs (AMD EPYC).", "r²SCAN+rVV10 elastic constants in VASP, with no result: 556 s on 16 vCPUs (AMD EPYC)."]}